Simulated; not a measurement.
{"formula": "Cu2HgO", "space_group": "I4_1/amd", "property": "orbital make-up of the electronic states", "method": {"name": "r²SCAN, with Löwdin's projections of the states", "program": "our DFT code", "known_error": "In our tests on 61 crystals, our DFT code and VASP agreed within 0.05 eV on a centre and 1 point on a share nine times in ten, but another choice of orbitals often changes a share by 10 to 60% of itself, and typically moves a centre by 0.1 eV, or by 0.3 for an early metal's d and 0.7 for a metal's p."}, "notes": ["Our DFT code projects the states on free atoms' orbitals, made orthogonal by Löwdin's method, and our own script averages over energy, so counts and shares are approximate.", "A shell's centre is the mean energy of the middle 80% of its filled states, over all its element's atoms, and its marks are the means around their 10% and 90% points. Its count includes its share of the bonds, so a formally empty shell has one too.", "What a shell has below the lowest energy that is counted, as in the 2s bands of N, O and F, is left out, so its count can be short.", "Energies are from the valence-band top, and states are counted down to −12 eV, or −17 for Hg 5d. A shell may have gaps between its marks, so its centre is a mean and needn't be a level. Weight in a distant band can pull a mark far out, and the centre too.", "The shares of the highest filled and the lowest empty state are means over any states that are degenerate with them. Those within 0.3 eV can differ, since a flatter band nearby can outweigh that state.", "These states are calculated without spin–orbit coupling, which would split Hg 5d.", "The remaining notes are on the crystal's structure and ground state.", "r²SCAN binds monovalent Cu in oxides too weakly against divalent Cu and the metal, by about 0.1 eV for each Cu atom in our test against measurement. So it makes Cu₂O unstable against CuO and Cu, though the real one is stable.", "r²SCAN puts Cu's and Ag's filled d levels too high, so such a compound's gap is typically 0.6 to 1.1 eV too narrow, and can close."], "caution": "Some of these results are doubtful; see the notes after them.", "values": {"filled_shells": {"Cu 3d": {"electrons_per_atom": 9.6, "centre_eV": -2.11, "lower_mark_eV": -4.0, "upper_mark_eV": -1.1}, "Hg 5d": {"electrons_per_atom": 10.0, "centre_eV": -6.35, "lower_mark_eV": -6.6, "upper_mark_eV": -6.0}, "O 2p": {"electrons_per_atom": 5.2, "centre_eV": -5.93, "lower_mark_eV": -7.7, "upper_mark_eV": -1.5}}, "shares_within_0.3_eV_of_the_valence_band_top_percent": {"Cu 3d": 56, "O 2p": 16, "the rest": 27}, "shares_within_0.3_eV_of_the_conduction_band_bottom_percent": {"Cu 3d": 22, "O 2p": 5, "the rest": 73}, "shares_of_the_highest_filled_state_percent": {"Cu 3d": 60, "O 2p": 21, "the rest": 19}, "shares_of_the_lowest_empty_state_percent": {"Cu 3d": 25, "O 2p": 3, "the rest": 72}}, "structure": {"origin_choice": 2, "cell": {"a": 5.207, "c": 10.319}, "sites": [["Cu", "8c", 0, 0, 0], ["Hg", "4b", 0, 0.25, 0.375], ["O", "4a", 0, 0.75, 0.125]], "relaxed_in": "r²SCAN", "starting_structure": "a calculated one from the Alexandria database"}, "ground_state": {"method": "r²SCAN", "program": "our DFT code", "energy_above_hull_meV_per_atom": 45, "magnetic_order": "none"}, "notes_on_the_results": {"notes": ["The rest of the states lies in shells that aren't named, such as most elements' outer s, or in no orbital, as between the atoms. At the conduction-band bottom it is so large that the named shells are a poor description. Most metals' empty p shells aren't projected on, so their neighbours' counts and shares take in part of that weight."]}, "run_times": {"this_property": ["Our DFT code, r²SCAN single point with density of states (8 atoms, 6×6×6 k-mesh, 12×12×12 k-mesh for the density of states): 5 s on 16 vCPUs (AMD EPYC)."]}}